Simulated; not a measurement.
{"formula": "KTlO", "space_group": "C2/m", "property": "effective masses", "method": {"name": "r²SCAN without spin–orbit coupling or phonons, as the bare bands' conductivity masses, averaged over each edge's carriers at 300 K", "program": "The DFT code and BoltzTraP2 26.3.1", "known_error": "In our tests against HSE06 with spin–orbit coupling, r²SCAN's mean masses were 8% off for the electrons of 12 semiconductors and 13% off for the holes of nine, which were mostly too light."}, "notes": ["The layers lie in the bc plane.", "A carrier's mass is the harmonic mean over directions.", "The distance to the next band is the least at one k-point, among the states within 0.1 eV of the edge.", "Spin–orbit coupling on its heavy atoms can change the masses markedly.", "Coordinates of k are in the reciprocal axes of the conventional cell.", "The remaining notes are on the crystal's structure and ground state.", "The gap in r²SCAN is typically 20 to 30% too narrow, by our tests."], "values": {"electron_mass_mₑ": 0.43, "electron_masses_by_direction_mₑ": {"at 13° from a": 0.35, "at 13° from the normal to the ab plane": 0.47, "along b": 0.51}, "electron_mass_within_layers_mₑ": 0.47, "electron_density_of_states_mass_mₑ": 0.68, "effective_density_of_conduction_states_at_300_K_per_cm3": 1.4e+19, "conduction_bottom_at": "near k = (0.77, 0, 0.33)", "distance_to_the_next_conduction_band_eV": 1.44, "hole_mass_mₑ": 1.7, "hole_masses_by_direction_mₑ": {"at 23° from [101]": 1.0, "along b": 2.2, "at 17° from [10−1]": 2.8}, "hole_mass_within_layers_mₑ": 1.9, "hole_density_of_states_mass_mₑ": 2.9, "effective_density_of_valence_states_at_300_K_per_cm3": 1.2e+20, "valence_top_at": "near k = (0, 0.35, 0)", "distance_to_the_next_valence_band_eV": 0.89}, "structure": {"cell": {"a": 12.985, "b": 3.622, "c": 6.254, "beta": 106.86}, "sites": [["K", "4i", 0.1299, 0, 0.3473], ["Tl", "4i", 0.3621, 0, 0.1519], ["O", "4i", 0.2503, 0, 0.7837]], "relaxed_in": "r²SCAN", "starting_structure": "a measured one from the Crystallography Open Database"}, "ground_state": {"method": "r²SCAN", "program": "dft", "energy_above_hull_meV_per_atom": 0, "magnetic_order": "none"}, "run_times": {"this_property": ["r²SCAN single point with band energies, 3 runs (6 atoms, 80 k-points): from 7 s (bands at 2 k-points) to 16 s (bands at 254 k-points) on 4 vCPUs (AMD EPYC), summing to 36 s.", "r²SCAN single point with band energies, 3 runs (6 atoms, 80 k-points): from 7 s (bands at 288 k-points) to 8 s (bands at 320 k-points) on 16 vCPUs (AMD EPYC), summing to 22 s.", "BoltzTraP2, band interpolation and Boltzmann transport (6 atoms, 2 bands, 623 irreducible k-points): 10 s on 4 vCPUs (AMD EPYC).", "Together these used 8.9 vCPU-minutes."]}}